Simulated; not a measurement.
{"material": "amorphous SiO₂/largely crystalline HfO₂ with an oxide layer of 75% B and 25% P", "family": "dipole layers between amorphous silica and largely crystalline hafnia", "design": {"dopant": "P", "codopant": "B", "share": 75}, "added_cations_1e14_per_cm2": {"B": 5.44, "P": 1.81}, "method": "Learned potentials made this structure. NEP89 quenched the two films, and PET-MAD relaxed them, and then, with every mass set to 25 u, melted the middle of the stack at 5000 K, held it at 3200 K for 4.5 ps, cooled it to 1400 K in 9 ps and then to 100 K, and relaxed it. r²SCAN at 500 eV (PAW, Γ point, dipole correction) then relaxed it for up to 12 steps, towards 0.12 eV/Å. Atoms tagged 0 stayed where the potentials put them, and those tagged 2 moved as one body. The undoped stacks' and crystalline oxides' values were calculated beforehand in the DFT code, with the same PAW files. A threshold shift is the vacuum step of a blank, which is the same stack with a layer of HfO₂, less this stack's. In trials with P alone, no chain of bonds joined the silica to the hafnia in 3 of 16 cells. The shift of such a cell is that of two separate faces with the oxide between them, and not of a bonded gate stack.", "check_against_measurements": "This method missed its check: for six elements, differences between mean shifts were 0.32 V off, where 0.25 was allowed and predicting no change gives 0.44. That supports a large change's direction, and not its size. The other quantities are unchecked. No measured shift was compared for B. No measured shift was compared for P.", "limits": "There is no silicon channel, gate metal or fixed charge, and the layer was put at the interface by hand. The potentials have no explicit long-range electrostatics. PET-MAD's energies favour large dipoles more than r²SCAN's do, so it probably exaggerates differences between layers. The slab's free faces can set its gap. The melt's height is fixed by an assumed volume for each oxide, which the added thickness mostly repeats.", "note": "This is one small glass. Its step scatters from glass to glass by 0.6 to 1.2 V, depending on the layer, so only the mean of many is a prediction. A state's shares are as the DFT code divides it among the atoms, and another division would give other shares.", "zero_of_the_shifts": "The blank only adds HfO₂ to HfO₂, which should shift nothing, yet its vacuum step lies 0.26 ± 0.05 V from that of the stack with no layer, for an unknown cause. So the zero of these shifts is unsure by about that much, and those from the blank were mostly more negative than the measured ones.", "threshold_shift_of_all_cells_V": {"mean": -0.31, "standard_error": 0.099, "cells": 124, "mean_from_the_stack_with_no_layer": -0.061}, "r2SCAN": {"vacuum_step_hafnia_less_silica_eV": -2.308, "slab_gap_eV": 3.234, "highest_filled_state_shares": {"Si": 0.04, "O": 0.95, "Hf": 0.01, "P": 0.0, "B": 0.0}, "lowest_empty_state_shares": {"Si": 0.0, "O": 0.45, "Hf": 0.55, "P": 0.0, "B": 0.0}, "threshold_shift_V": 1.041, "largest_force_left_eV_per_angstrom": 0.096, "dopants": {"B": {"effective_coordination_number": 2.97, "oxygen_bond_angstrom": 1.374, "share_of_its_oxygens_on_Si": 0.41, "share_of_its_oxygens_on_Hf": 0.53}, "P": {"effective_coordination_number": 3.97, "oxygen_bond_angstrom": 1.539, "share_of_its_oxygens_on_Si": 0.0, "share_of_its_oxygens_on_Hf": 0.88}}, "Si_O_Si_bridges": 42, "oxygens_on_one_Si": 12, "O_O_bonds": 0}, "structure_from_the_learned_potentials": {"cell_angstrom": [10.5, 10.5, 29.0], "elements": "Si O Si O O O O O O Si O O Si O O O Si O O O Si O O O Si O O O O O Si O Si Si Si Si Si Si O O O O O Si Si O O O Si O O Si O Si Si O O Si O Si O O O O Si O O O O O Si O O O O Hf O O O O Hf O O Hf O Hf Hf O O O O O Hf O Hf O Hf O Hf Hf Hf O Hf O Hf O Hf O Hf O O Hf O O Hf O Hf O O O O O O Hf Hf Hf Hf O O O O Hf O O O O O O O O O Hf O O P O O O O B O P O B O O O O B B B O B O O O", "tags": "1101011001111011100000001111101011110001110010010010100110011011100100011222211212221212111121121112121222112221121122111211122112222222111122121111111111111111111111", "positions_angstrom": [[9.109, 2.254, 11.19], [8.416, 1.665, 12.593], [9.562, 9.841, 6.456], [0.234, 6.331, 10.783], [8.583, 8.67, 5.848], [10.456, 1.394, 11.066], [2.584, 1.711, 11.836], [3.155, 3.699, 8.011], [9.185, 4.072, 5.751], [3.224, 5.449, 11.517], [1.996, 0.333, 9.736], [0.041, 8.818, 11.964], [8.04, 7.524, 9.467], [2.905, 9.26, 7.744], [3.817, 9.08, 10.395], [5.746, 3.144, 9.953], [2.597, 9.377, 9.362], [1.441, 1.63, 7.447], [7.373, 2.01, 5.93], [2.531, 6.176, 7.461], [7.741, 3.559, 6.382], [5.068, 5.57, 7.741], [2.299, 7.861, 5.52], [6.284, 1.317, 8.202], [0.892, 9.508, 13.173], [1.479, 2.917, 9.762], [9.389, 8.391, 9.69], [4.22, 4.211, 11.929], [6.399, 6.876, 13.266], [8.574, 0.166, 7.473], [7.061, 6.557, 11.889], [7.752, 3.458, 8.038], [3.732, 8.584, 11.972], [6.942, 2.499, 9.08], [5.7, 3.896, 11.389], [5.037, 0.876, 14.648], [7.122, 0.737, 6.946], [2.515, 6.272, 5.843], [0.587, 4.054, 7.466], [2.424, 9.214, 12.738], [6.466, 3.014, 12.508], [3.285, 5.498, 9.882], [2.121, 0.061, 5.542], [1.067, 1.28, 5.878], [9.362, 5.448, 10.837], [4.037, 5.784, 5.366], [10.129, 0.573, 5.543], [1.486, 8.278, 9.734], [3.575, 5.255, 8.295], [0.416, 9.106, 6.968], [6.354, 5.316, 11.125], [7.108, 8.424, 6.547], [9.442, 3.836, 10.966], [5.492, 5.781, 6.18], [1.964, 9.177, 6.418], [7.059, 7.734, 10.747], [4.994, 9.016, 12.823], [1.657, 3.068, 8.183], [7.347, 8.009, 8.106], [1.506, 1.56, 10.641], [8.53, 5.947, 9.494], [6.373, 9.893, 6.387], [3.572, 6.944, 11.99], [1.962, 4.95, 12.455], [0.172, 7.965, 10.588], [0.985, 2.749, 5.169], [1.237, 5.369, 5.295], [8.027, 1.852, 10.075], [6.233, 7.219, 5.914], [6.572, 4.59, 5.854], [0.334, 4.105, 5.866], [8.59, 6.051, 12.131], [8.004, 2.599, 15.079], [2.322, 8.161, 22.011], [0.559, 3.227, 23.826], [4.071, 7.047, 22.298], [5.816, 5.64, 21.812], [1.503, 9.197, 19.02], [2.731, 2.108, 17.896], [7.575, 0.42, 23.763], [6.454, 3.534, 16.261], [4.067, 3.231, 23.824], [0.565, 0.418, 23.769], [4.065, 1.796, 22.299], [0.646, 1.644, 20.195], [0.571, 7.044, 22.304], [8.216, 6.283, 16.425], [7.563, 3.23, 23.822], [9.01, 6.628, 18.376], [7.594, 4.865, 14.932], [1.133, 4.446, 19.844], [9.944, 0.218, 15.72], [9.313, 4.38, 23.399], [5.793, 2.996, 18.195], [5.997, 3.768, 20.023], [2.309, 0.384, 21.814], [10.189, 8.373, 18.68], [4.573, 6.974, 15.539], [9.168, 1.244, 19.568], [2.313, 4.379, 23.399], [3.063, 9.368, 20.032], [5.815, 2.912, 22.004], [9.585, 5.215, 19.721], [4.063, 5.671, 23.765], [0.561, 1.794, 22.297], [4.077, 8.479, 23.826], [5.762, 8.228, 14.551], [8.515, 1.76, 17.708], [5.816, 4.381, 23.393], [7.57, 8.48, 23.824], [5.821, 8.164, 22.003], [2.563, 5.858, 19.312], [3.842, 4.403, 19.803], [9.314, 5.64, 21.818], [2.258, 2.8, 19.681], [0.413, 3.228, 16.123], [9.324, 9.632, 23.395], [9.324, 8.162, 22.011], [4.081, 1.863, 20.152], [0.428, 8.823, 14.575], [9.063, 9.819, 19.251], [0.576, 8.477, 23.831], [4.289, 10.058, 18.702], [4.494, 1.379, 17.997], [10.189, 1.892, 14.652], [7.566, 1.796, 22.293], [5.824, 9.629, 23.394], [10.167, 8.564, 16.754], [7.566, 4.884, 20.001], [5.818, 0.387, 21.812], [7.562, 5.672, 23.771], [7.571, 7.047, 22.298], [4.068, 0.42, 23.768], [2.312, 2.908, 22.014], [9.319, 0.387, 21.808], [2.307, 5.636, 21.816], [0.664, 0.602, 13.446], [7.436, 7.858, 15.635], [9.636, 3.345, 18.915], [3.656, 7.438, 20.138], [0.565, 5.669, 23.776], [2.322, 9.629, 23.4], [7.433, 2.056, 20.248], [9.313, 2.914, 22.006], [4.749, 5.858, 16.562], [1.813, 2.915, 13.765], [5.284, 1.809, 16.015], [10.053, 5.639, 15.914], [0.515, 6.884, 20.058], [8.776, 3.076, 17.874], [8.142, 4.123, 17.302], [0.775, 4.74, 16.118], [9.572, 3.746, 13.838], [7.078, 1.869, 12.96], [1.655, 5.017, 14.828], [3.838, 6.158, 17.728], [4.608, 4.473, 15.902], [3.719, 1.474, 13.906], [2.707, 1.985, 13.154], [1.803, 4.311, 13.642], [10.328, 9.405, 15.676], [6.373, 0.965, 13.69], [8.43, 3.825, 14.525], [1.472, 5.179, 17.395], [6.236, 5.736, 17.085], [4.952, 9.938, 15.318]]}, "structure_after_r2SCAN": {"cell_angstrom": [10.5, 10.5, 29.0], "elements": "Si O Si O O O O O O Si O O Si O O O Si O O O Si O O O Si O O O O O Si O Si Si Si Si Si Si O O O O O Si Si O O O Si O O Si O Si Si O O Si O Si O O O O Si O O O O O Si O O O O Hf O O O O Hf O O Hf O Hf Hf O O O O O Hf O Hf O Hf O Hf Hf Hf O Hf O Hf O Hf O Hf O O Hf O O Hf O Hf O O O O O O Hf Hf Hf Hf O O O O Hf O O O O O O O O O Hf O O P O O O O B O P O B O O O O B B B O B O O O", "tags": "1101011001111011100000001111101011110001110010010010100110011011100100011222211212221212111121121112121222112221121122111211122112222222111122121111111111111111111111", "positions_angstrom": [[9.174, 2.279, 11.131], [8.537, 1.739, 12.578], [9.562, 9.841, 6.456], [0.26, 6.361, 10.781], [8.583, 8.67, 5.848], [10.505, 1.398, 11.008], [2.663, 1.756, 11.784], [3.155, 3.699, 8.011], [9.185, 4.072, 5.751], [3.307, 5.49, 11.506], [2.046, 0.333, 9.732], [0.094, 8.867, 11.922], [8.081, 7.548, 9.449], [2.905, 9.26, 7.744], [3.901, 9.087, 10.339], [5.77, 3.144, 9.966], [2.645, 9.379, 9.354], [1.441, 1.63, 7.447], [7.373, 2.01, 5.93], [2.531, 6.176, 7.461], [7.741, 3.559, 6.382], [5.068, 5.57, 7.741], [2.299, 7.861, 5.52], [6.284, 1.317, 8.202], [0.991, 9.561, 13.089], [1.508, 2.94, 9.762], [9.438, 8.408, 9.65], [4.284, 4.245, 11.952], [6.43, 6.911, 13.244], [8.574, 0.166, 7.473], [7.095, 6.576, 11.866], [7.752, 3.458, 8.038], [3.832, 8.618, 11.919], [6.951, 2.494, 9.078], [5.754, 3.921, 11.385], [5.156, 0.957, 14.574], [7.122, 0.737, 6.946], [2.515, 6.272, 5.843], [0.587, 4.054, 7.466], [2.513, 9.261, 12.647], [6.568, 3.073, 12.499], [3.323, 5.515, 9.88], [2.121, 0.061, 5.542], [1.067, 1.28, 5.878], [9.4, 5.47, 10.813], [4.037, 5.784, 5.366], [10.129, 0.573, 5.543], [1.551, 8.271, 9.742], [3.575, 5.255, 8.295], [0.416, 9.106, 6.968], [6.378, 5.349, 11.091], [7.108, 8.424, 6.547], [9.5, 3.858, 10.914], [5.492, 5.781, 6.18], [1.964, 9.177, 6.418], [7.121, 7.766, 10.745], [5.086, 9.102, 12.764], [1.657, 3.068, 8.183], [7.347, 8.009, 8.106], [1.562, 1.571, 10.614], [8.565, 5.971, 9.478], [6.373, 9.893, 6.387], [3.685, 6.98, 11.975], [2.02, 5.008, 12.413], [0.212, 7.989, 10.561], [0.985, 2.749, 5.169], [1.237, 5.369, 5.295], [8.052, 1.858, 10.068], [6.233, 7.219, 5.914], [6.572, 4.59, 5.854], [0.334, 4.105, 5.866], [8.612, 6.041, 12.112], [8.122, 2.71, 14.96], [2.508, 8.13, 21.891], [0.745, 3.197, 23.706], [4.257, 7.017, 22.178], [6.003, 5.61, 21.692], [1.733, 9.161, 18.885], [2.935, 2.118, 17.779], [7.761, 0.39, 23.643], [6.628, 3.636, 16.167], [4.253, 3.201, 23.705], [0.752, 0.388, 23.649], [4.251, 1.766, 22.18], [0.832, 1.641, 20.071], [0.757, 7.014, 22.185], [8.387, 6.407, 16.316], [7.749, 3.2, 23.702], [9.185, 6.686, 18.291], [7.786, 4.991, 14.85], [1.326, 4.435, 19.731], [10.109, 0.314, 15.654], [9.5, 4.35, 23.28], [5.968, 3.038, 18.091], [6.168, 3.784, 19.92], [2.496, 0.353, 21.695], [10.392, 8.397, 18.567], [4.748, 7.139, 15.518], [9.35, 1.278, 19.419], [2.499, 4.349, 23.28], [3.279, 9.35, 19.908], [6.001, 2.881, 21.885], [9.769, 5.233, 19.585], [4.25, 5.641, 23.646], [0.747, 1.763, 22.178], [4.264, 8.449, 23.706], [5.918, 8.359, 14.477], [8.649, 1.819, 17.584], [6.002, 4.351, 23.274], [7.757, 8.45, 23.704], [6.008, 8.133, 21.883], [2.737, 5.862, 19.204], [4.027, 4.413, 19.702], [9.5, 5.61, 21.699], [2.448, 2.793, 19.566], [0.535, 3.329, 16.066], [9.51, 9.602, 23.275], [9.511, 8.131, 21.891], [4.28, 1.864, 20.035], [0.566, 8.895, 14.508], [9.283, 9.846, 19.133], [0.762, 8.446, 23.712], [4.49, 10.074, 18.596], [4.696, 1.389, 17.869], [10.342, 1.971, 14.551], [7.752, 1.766, 22.174], [6.01, 9.599, 23.275], [10.286, 8.642, 16.662], [7.75, 4.89, 19.89], [6.005, 0.357, 21.692], [7.748, 5.642, 23.652], [7.757, 7.016, 22.179], [4.254, 0.39, 23.648], [2.498, 2.878, 21.894], [9.506, 0.356, 21.688], [2.494, 5.605, 21.696], [0.776, 0.659, 13.355], [7.613, 7.987, 15.526], [9.813, 3.363, 18.804], [3.863, 7.424, 20.036], [0.751, 5.638, 23.656], [2.509, 9.599, 23.28], [7.616, 2.049, 20.136], [9.499, 2.884, 21.886], [4.943, 5.969, 16.468], [1.92, 2.966, 13.717], [5.446, 1.923, 15.903], [10.228, 5.755, 15.812], [0.703, 6.88, 19.967], [8.942, 3.13, 17.76], [8.328, 4.199, 17.206], [0.922, 4.831, 16.048], [9.748, 3.842, 13.767], [7.199, 1.935, 12.939], [1.844, 5.074, 14.79], [4.011, 6.182, 17.634], [4.825, 4.611, 15.752], [3.842, 1.549, 13.828], [2.818, 2.049, 13.088], [1.917, 4.366, 13.597], [10.469, 9.495, 15.592], [6.498, 0.994, 13.63], [8.596, 3.938, 14.436], [1.598, 5.285, 17.335], [6.424, 5.846, 17.005], [5.03, 10.042, 15.292]]}, "run_times": ["melt and quench of 2 cells with the learned potential PET-MAD, 64 runs (166 atoms): 1,981 to 5,864 s each on 4 vCPUs (AMD EPYC, Intel Xeon).", "r²SCAN relaxation, 127 runs (166 atoms): 99 to 917 s each on 16 vCPUs (AMD EPYC, Intel Xeon).", "HSE06 single point, 4 runs (166 atoms): 399 to 1,049 s each on 16 vCPUs (AMD EPYC, Intel Xeon)."]}